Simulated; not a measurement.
{"formula": "C13H14BrNO", "space_group": "P-1", "property": "Bader charges", "method": {"name": "r²SCAN+rVV10, with Bader's analysis of the density", "program": "our DFT code", "known_error": "In our tests on over 100 crystals, our DFT code's and VASP's mean charges of an element differed by 0.01 e in the median, and by about 0.3 e at most, in perchlorates, where our DFT code's match a calculation with all the electrons."}, "notes": ["Sites are numbered by element in the order of the structure's list, and are given only where an element's atoms differ by 0.05 e or more.", "A Bader charge is not an oxidation state: in a salt it's usually smaller, and in an alloy it also counts how the atoms share the space.", "Our own script averages the atoms' charges, and gives any maximum of the density on a bond between two like atoms of a non-metal or metalloid to those atoms.", "The remaining notes are on the crystal's structure and ground state.", "In a crystal of molecules, the gap in r²SCAN+rVV10 was typically 35 to 45% narrower than by G₀W₀ in our tests."], "values": {"mean_charges_e": {"C": 0.12, "H": 0.08, "O": -1.23, "N": -1.3, "Br": -0.11}, "charges_of_unlike_sites_e": {"C1": 0.02, "C2": 0.35, "C3": 0.02, "C4": 0.56, "C5": 0.88, "C6": -0.03, "C7": 0.01, "C8": 0.01, "C9": -0.05, "C10": 0.01, "C11": -0.03, "C12": -0.03, "C13": -0.14, "H1": 0.5, "H2": 0.01, "H3": 0.03, "H4": 0.07, "H5": 0.06, "H6": 0.01, "H7": 0.02, "H8": 0.11, "H9": 0.01, "H10": 0.07, "H11": 0.07, "H12": 0.03, "H13": 0.04, "H14": 0.03}, "mean_basin_volumes_Å3": {"C": 9.7, "H": 6.3, "O": 15.7, "N": 13.3, "Br": 38.4}}, "structure": {"cell": {"a": 6.832, "b": 7.397, "c": 12.062, "alpha": 99.2, "beta": 99.67, "gamma": 103.11}, "sites": [["C", "2i", 0.044, 0.2102, 0.2931], ["C", "2i", 0.0733, 0.7621, 0.8188], ["C", "2i", 0.1776, 0.0761, 0.268], ["C", "2i", 0.2348, 0.2247, 0.0984], ["C", "2i", 0.259, 0.3112, 0.9106], ["C", "2i", 0.2536, 0.285, 0.7015], ["C", "2i", 0.3321, 0.1601, 0.2006], ["C", "2i", 0.3261, 0.6806, 0.2644], ["C", "2i", 0.3362, 0.2446, 0.0079], ["C", "2i", 0.3454, 0.2743, 0.6073], ["C", "2i", 0.3671, 0.306, 0.8128], ["C", "2i", 0.4218, 0.6763, 0.1716], ["C", "2i", 0.4447, 0.7091, 0.3739], ["H", "2i", 0.0073, 0.3226, 0.0289], ["H", "2i", 0.0667, 0.8471, 0.6574], ["H", "2i", 0.0812, 0.9395, 0.2171], ["H", "2i", 0.0903, 0.2744, 0.6883], ["H", "2i", 0.1381, 0.6401, 0.8057], ["H", "2i", 0.1401, 0.347, 0.3442], ["H", "2i", 0.2007, 0.8887, 0.8573], ["H", "2i", 0.1613, 0.6609, 0.2488], ["H", "2i", 0.2586, 0.0488, 0.3472], ["H", "2i", 0.2552, 0.2547, 0.5214], ["H", "2i", 0.3272, 0.6513, 0.0861], ["H", "2i", 0.4186, 0.0602, 0.1726], ["H", "2i", 0.4457, 0.2857, 0.2557], ["H", "2i", 0.4775, 0.2007, 0.0131], ["O", "2i", 0.0975, 0.3686, 0.8997], ["N", "2i", 0.0567, 0.2681, 0.0981], ["Br", "2i", 0.3131, 0.725, 0.5011]], "relaxed_in": "r²SCAN+rVV10", "starting_structure": "a measured one from the Crystallography Open Database"}, "ground_state": {"method": "r²SCAN+rVV10", "program": "our DFT code", "energy_above_hull_meV_per_atom": 197, "magnetic_order": "none"}, "run_times": {"this_property": ["Our DFT code, r²SCAN+rVV10 single point with Bader charges (60 atoms, 84 k-points): 33 s on 16 vCPUs (AMD EPYC)."]}}